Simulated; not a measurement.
{"formula": "Y2Pt4Al3", "space_group": "Cmce", "property": "plasma frequency and Fermi velocity", "method": {"name": "r²SCAN", "program": "The DFT code and BoltzTraP2 26.3.1", "known_error": "In our tests on 28 metals, its plasma frequencies missed the measured ones by 13% in the median and were mostly too high, most of all in the magnets Fe and FeSn, at 1.7 and 2.6 times the measured."}, "notes": ["BoltzTraP2 interpolated the bands from 5616 irreducible k-points. The sums over the Fermi surface are at 300 K, without spin–orbit coupling. The plasma frequency is Drude's, unscreened. All electrons are taken to have one mean free path λ, which isn't calculated. Correlations that make electrons heavier are left out."], "structure": {"cell": {"a": 5.558, "b": 15.22, "c": 7.552}, "sites": [["Y", "8f", 0, 0.1061, 0.4083], ["Pt", "8e", 0.25, 0.4393, 0.25], ["Pt", "8f", 0, 0.1832, 0.0266], ["Al", "4a", 0, 0, 0], ["Al", "8e", 0.25, 0.2716, 0.25]], "relaxed_in": "r²SCAN", "starting_structure": "a calculated one from the Alexandria database"}, "values": {"plasma_frequency_eV": 3.24, "rms_fermi_velocity_1e5_m_per_s": 3.89, "resistivity_times_mean_free_path_1e-16_ohm_m2": 19.7, "lowest_plasma_frequency_eV": 3.08, "highest_plasma_frequency_eV": 3.43, "resistivity_times_mean_free_path_along_best_axis_1e-16_ohm_m2": 18.3, "resistivity_times_mean_free_path_along_worst_axis_1e-16_ohm_m2": 20.6}, "ground_state": {"method": "r²SCAN", "program": "dft", "energy_above_hull_meV_per_atom": 0, "magnetic_order": "none"}, "notes_on_the_results": {"notes": ["The plasma frequency is 3.43 eV along b, 3.19 along c and 3.08 along a, with a root mean square of 3.24. On their own k-mesh, these sums have 0.47 states per eV and atom at the Fermi level.", "The resistivity times λ is 18.3 × 10⁻¹⁶ Ω m² along b, 20.6 along a and 20.6 along c, with a harmonic mean of 19.7."]}, "run_times": {"this_property": ["r²SCAN single point with band energies, 19 runs (18 atoms, 160 k-points): from 13 s (bands at 50 k-points) to 56 s (bands at 793 k-points) on 16 vCPUs (AMD EPYC), summing to 12 min.", "BoltzTraP2, band interpolation and Boltzmann transport, 5 runs (18 atoms, 7 bands): from 2 s (50 irreducible k-points) to 22 s (1,994 irreducible k-points) on 4 vCPUs, summing to 35 s.", "BoltzTraP2, band interpolation and Boltzmann transport (18 atoms, 7 bands, 5,616 irreducible k-points): 1.7 min on 32 vCPUs (AMD EPYC).", "Together these used 4.2 vCPU-hours."]}}